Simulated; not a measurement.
{"material": "amorphous SiO₂/largely crystalline HfO₂ with an oxide layer of 50% Be and 50% Ti", "family": "dipole layers between amorphous silica and largely crystalline hafnia", "design": {"dopant": "Ti", "codopant": "Be", "share": 50}, "added_cations_1e14_per_cm2": {"Be": 3.63, "Ti": 3.63}, "method": "Learned potentials made this structure. NEP89 quenched the two films, and PET-MAD relaxed them, and then, with every mass set to 25 u, melted the middle of the stack at 5000 K, held it at 3200 K for 4.5 ps, cooled it to 1400 K in 9 ps and then to 100 K, and relaxed it. r²SCAN at 500 eV (PAW, Γ point, dipole correction) then relaxed it for up to 12 steps, towards 0.12 eV/Å. Atoms tagged 0 stayed where the potentials put them, and those tagged 2 moved as one body. The undoped stacks' and crystalline oxides' values were calculated beforehand in the DFT code, with the same PAW files. A threshold shift is the vacuum step of a blank, which is the same stack with a layer of HfO₂, less this stack's.", "check_against_measurements": "This method missed its check: for six elements, differences between mean shifts were 0.32 V off, where 0.25 was allowed and predicting no change gives 0.44. That supports a large change's direction, and not its size. The other quantities are unchecked. No measured shift was compared for Be. Measured with Ti alone, in other stacks: about +0.25 V for 1 nm of its oxide (Maeng et al., Applied Physics Letters 96, 082905, 2010).", "limits": "There is no silicon channel, gate metal or fixed charge, and the layer was put at the interface by hand. The potentials have no explicit long-range electrostatics. PET-MAD's energies favour large dipoles more than r²SCAN's do, so it probably exaggerates differences between layers. The slab's free faces can set its gap. The melt's height is fixed by an assumed volume for each oxide, which the added thickness mostly repeats.", "note": "This is one small glass. Its step scatters from glass to glass by 0.6 to 1.2 V, depending on the layer, so only the mean of many is a prediction. A state's shares are as the DFT code divides it among the atoms, and another division would give other shares.", "zero_of_the_shifts": "The blank only adds HfO₂ to HfO₂, which should shift nothing, yet its vacuum step lies 0.26 ± 0.05 V from that of the stack with no layer, for an unknown cause. So the zero of these shifts is unsure by about that much, and those from the blank were mostly more negative than the measured ones.", "threshold_shift_of_all_cells_V": {"mean": 0.081, "standard_error": 0.068, "cells": 128, "mean_from_the_stack_with_no_layer": 0.345}, "r2SCAN": {"vacuum_step_hafnia_less_silica_eV": -0.424, "slab_gap_eV": 2.602, "highest_filled_state_shares": {"O": 0.95, "Si": 0.0, "Hf": 0.05, "Ti": 0.0, "Be": 0.0}, "lowest_empty_state_shares": {"O": 0.2, "Si": 0.01, "Hf": 0.0, "Ti": 0.78, "Be": 0.01}, "threshold_shift_V": -1.579, "largest_force_left_eV_per_angstrom": 0.104, "dopants": {"Be": {"effective_coordination_number": 3.76, "oxygen_bond_angstrom": 1.624, "share_of_its_oxygens_on_Si": 0.27, "share_of_its_oxygens_on_Hf": 0.67}, "Ti": {"effective_coordination_number": 3.82, "oxygen_bond_angstrom": 1.83, "share_of_its_oxygens_on_Si": 0.56, "share_of_its_oxygens_on_Hf": 0.38}}, "Si_O_Si_bridges": 41, "oxygens_on_one_Si": 13, "O_O_bonds": 0}, "structure_from_the_learned_potentials": {"cell_angstrom": [10.5, 10.5, 29.0], "elements": "O O Si O Si Si Si O O O O Si O O O O O O O Si O Si O Si O Si Si O O Si O Si O O O O O Si O O Si O Si Si O O Si O O O O Si Si O O O Si O Si O O O O O O O O Si O Si Si O Hf O O Hf O Hf O O Hf O Hf O O O O O Hf Hf O O Hf O O O O Hf O O Hf O O O O O O O Hf Hf O O O O Hf O Hf O Hf Hf O O Hf Hf Hf O O Hf O O Hf O Hf O O O O Hf O Hf O O O O O Ti O O O Ti O O O Be Be Ti O Be O O O Be Ti O", "tags": "01110001101101101001010101101101101111000100010111111011000110001001110122111111122221211221121121211211112212212122222112221121222221112211212111111111111111111111", "positions_angstrom": [[1.367, 3.552, 9.261], [1.748, 4.967, 11.197], [6.953, 4.746, 9.729], [6.124, 5.217, 13.807], [2.68, 0.043, 7.466], [1.785, 3.06, 7.765], [7.221, 2.867, 6.15], [2.507, 7.061, 12.821], [8.821, 8.319, 10.676], [1.906, 1.447, 7.698], [2.037, 9.569, 13.188], [3.206, 8.546, 12.582], [5.672, 4.278, 8.853], [9.454, 8.702, 13.283], [4.539, 8.872, 13.468], [3.459, 10.0, 8.812], [3.275, 4.635, 13.581], [0.466, 3.497, 6.84], [2.461, 7.602, 8.792], [1.753, 2.274, 16.451], [6.526, 1.433, 5.749], [9.183, 7.64, 12.099], [8.234, 2.994, 7.502], [8.176, 9.773, 10.513], [9.153, 5.465, 6.772], [7.013, 5.543, 12.569], [7.438, 0.762, 12.891], [6.089, 9.77, 6.983], [7.317, 10.075, 11.809], [5.33, 1.644, 14.574], [8.081, 5.749, 9.09], [0.368, 0.249, 10.121], [10.246, 3.292, 11.277], [5.876, 3.805, 6.363], [5.196, 0.414, 15.644], [1.371, 1.348, 10.432], [6.356, 5.426, 11.092], [1.333, 3.355, 10.913], [10.291, 7.312, 8.085], [7.688, 7.738, 7.56], [4.943, 3.433, 7.673], [1.082, 3.196, 17.611], [8.811, 6.591, 7.893], [9.366, 3.856, 6.62], [3.839, 0.305, 6.318], [3.628, 8.567, 10.981], [5.399, 0.698, 6.715], [2.101, 2.718, 12.248], [8.394, 4.539, 12.628], [9.129, 6.195, 15.457], [3.375, 4.347, 18.438], [1.334, 6.003, 12.339], [8.707, 3.29, 11.559], [5.242, 8.067, 8.772], [7.785, 3.463, 10.261], [3.172, 1.876, 17.218], [3.756, 8.474, 9.344], [8.5, 3.417, 5.23], [6.584, 8.789, 8.15], [3.895, 2.125, 14.106], [0.029, 6.841, 11.782], [1.533, 9.385, 7.169], [3.312, 3.668, 7.463], [7.314, 9.8, 9.199], [8.283, 0.324, 14.182], [0.505, 9.265, 9.562], [5.182, 1.82, 7.905], [8.665, 9.301, 14.589], [8.228, 2.005, 12.33], [2.716, 3.131, 13.676], [1.046, 8.33, 8.348], [9.319, 0.442, 10.392], [8.367, 9.534, 22.235], [4.869, 0.47, 23.763], [6.331, 6.394, 18.096], [4.534, 0.383, 17.782], [1.209, 9.299, 20.191], [5.341, 4.659, 17.895], [8.369, 6.594, 19.787], [4.947, 8.22, 19.994], [9.975, 2.98, 19.482], [10.114, 5.402, 21.954], [1.362, 4.283, 22.239], [3.117, 0.146, 21.951], [3.115, 5.394, 21.945], [8.594, 1.412, 19.497], [10.117, 0.151, 21.943], [4.622, 4.576, 15.966], [1.688, 5.559, 18.181], [6.616, 6.87, 23.336], [1.364, 0.468, 23.764], [7.104, 4.788, 16.353], [8.07, 2.865, 16.524], [1.362, 2.91, 23.714], [10.329, 6.408, 18.001], [9.074, 3.972, 17.855], [4.861, 2.912, 23.718], [8.383, 6.159, 17.409], [3.114, 2.868, 21.757], [7.223, 8.668, 15.035], [6.749, 2.176, 19.781], [8.364, 5.722, 23.77], [1.038, 0.807, 16.076], [1.23, 4.102, 20.007], [1.442, 6.846, 19.801], [6.388, 0.313, 18.635], [10.115, 8.125, 21.757], [6.615, 8.123, 21.753], [6.374, 6.717, 20.08], [10.116, 6.872, 23.342], [4.866, 5.72, 23.759], [4.783, 8.994, 16.965], [10.117, 2.875, 21.756], [3.119, 7.102, 17.937], [3.116, 6.867, 23.332], [3.116, 8.119, 21.749], [10.117, 1.618, 23.337], [6.617, 0.151, 21.946], [6.617, 1.616, 23.341], [2.714, 2.65, 19.357], [10.42, 9.91, 18.173], [8.367, 0.468, 23.763], [1.366, 9.533, 22.235], [3.116, 1.617, 23.342], [10.038, 7.84, 19.564], [5.365, 4.883, 20.004], [8.365, 8.164, 23.709], [2.968, 8.237, 19.606], [4.865, 8.162, 23.707], [8.368, 2.91, 23.711], [4.865, 4.279, 22.238], [6.617, 5.398, 21.947], [8.366, 4.285, 22.241], [6.364, 2.756, 15.137], [2.945, 10.043, 18.634], [8.232, 3.774, 20.233], [1.368, 8.162, 23.708], [4.867, 9.533, 22.235], [4.562, 1.805, 19.542], [8.262, 10.082, 18.393], [1.368, 5.721, 23.765], [8.565, 9.282, 20.174], [6.611, 2.872, 21.76], [9.341, 3.349, 15.058], [6.434, 2.96, 17.989], [1.328, 9.709, 14.925], [7.846, 6.924, 12.64], [0.686, 5.239, 13.617], [2.327, 8.792, 15.893], [9.563, 4.93, 14.338], [1.765, 2.98, 14.999], [2.036, 5.636, 16.134], [8.806, 0.963, 16.859], [1.106, 10.45, 19.119], [6.069, 4.439, 15.167], [5.36, 8.868, 15.155], [4.363, 7.253, 15.421], [3.572, 7.956, 16.699], [5.913, 1.041, 13.204], [9.986, 9.419, 15.556], [1.082, 1.467, 19.55], [10.192, 0.119, 16.737], [3.433, 5.657, 15.092], [8.394, 8.201, 17.715]]}, "structure_after_r2SCAN": {"cell_angstrom": [10.5, 10.5, 29.0], "elements": "O O Si O Si Si Si O O O O Si O O O O O O O Si O Si O Si O Si Si O O Si O Si O O O O O Si O O Si O Si Si O O Si O O O O Si Si O O O Si O Si O O O O O O O O Si O Si Si O Hf O O Hf O Hf O O Hf O Hf O O O O O Hf Hf O O Hf O O O O Hf O O Hf O O O O O O O Hf Hf O O O O Hf O Hf O Hf Hf O O Hf Hf Hf O O Hf O O Hf O Hf O O O O Hf O Hf O O O O O Ti O O O Ti O O O Be Be Ti O Be O O O Be Ti O", "tags": "01110001101101101001010101101101101111000100010111111011000110001001110122111111122221211221121121211211112212212122222112221121222221112211212111111111111111111111", "positions_angstrom": [[1.367, 3.552, 9.261], [1.745, 4.925, 11.199], [6.956, 4.738, 9.74], [6.128, 5.129, 13.826], [2.68, 0.043, 7.466], [1.785, 3.06, 7.765], [7.221, 2.867, 6.15], [2.514, 6.99, 12.794], [8.791, 8.249, 10.658], [1.906, 1.447, 7.698], [1.988, 9.491, 13.151], [3.178, 8.485, 12.572], [5.672, 4.278, 8.853], [9.433, 8.691, 13.24], [4.508, 8.792, 13.457], [3.459, 10.0, 8.812], [3.249, 4.502, 13.576], [0.466, 3.497, 6.84], [2.461, 7.602, 8.792], [1.713, 2.091, 16.418], [6.526, 1.433, 5.749], [9.188, 7.587, 12.086], [8.234, 2.994, 7.502], [8.162, 9.713, 10.524], [9.153, 5.465, 6.772], [7.022, 5.475, 12.594], [7.399, 0.694, 12.882], [6.089, 9.77, 6.983], [7.298, 9.989, 11.818], [5.271, 1.505, 14.54], [8.081, 5.749, 9.09], [0.347, 0.226, 10.149], [10.215, 3.247, 11.233], [5.876, 3.805, 6.363], [5.166, 0.261, 15.6], [1.367, 1.324, 10.377], [6.367, 5.405, 11.108], [1.308, 3.332, 10.911], [10.291, 7.312, 8.085], [7.688, 7.738, 7.56], [4.943, 3.433, 7.673], [1.042, 3.005, 17.58], [8.811, 6.591, 7.893], [9.366, 3.856, 6.62], [3.839, 0.305, 6.318], [3.613, 8.549, 10.974], [5.399, 0.698, 6.715], [2.048, 2.648, 12.23], [8.376, 4.448, 12.63], [9.081, 6.049, 15.47], [3.305, 4.116, 18.423], [1.32, 5.957, 12.338], [8.682, 3.22, 11.55], [5.242, 8.067, 8.772], [7.763, 3.432, 10.251], [3.13, 1.671, 17.166], [3.756, 8.474, 9.344], [8.5, 3.417, 5.23], [6.584, 8.789, 8.15], [3.824, 1.963, 14.079], [0.057, 6.837, 11.752], [1.533, 9.385, 7.169], [3.312, 3.668, 7.463], [7.314, 9.8, 9.199], [8.208, 0.249, 14.198], [0.505, 9.265, 9.562], [5.182, 1.82, 7.905], [8.608, 9.216, 14.57], [8.216, 1.918, 12.306], [2.671, 3.005, 13.667], [1.046, 8.33, 8.348], [9.304, 0.388, 10.439], [8.292, 9.202, 22.228], [4.794, 0.138, 23.755], [6.229, 6.162, 18.098], [4.485, 0.2, 17.77], [1.141, 9.028, 20.166], [5.274, 4.411, 17.889], [8.295, 6.317, 19.741], [4.881, 7.968, 19.993], [9.901, 2.7, 19.475], [10.039, 5.07, 21.946], [1.287, 3.951, 22.232], [3.042, -0.186, 21.943], [3.04, 5.062, 21.937], [8.544, 1.133, 19.534], [10.042, -0.18, 21.935], [4.583, 4.415, 15.949], [1.634, 5.333, 18.142], [6.542, 6.538, 23.328], [1.29, 0.136, 23.756], [7.067, 4.598, 16.356], [8.027, 2.666, 16.494], [1.287, 2.578, 23.706], [10.265, 6.163, 18.001], [9.02, 3.7, 17.854], [4.786, 2.58, 23.71], [8.309, 5.963, 17.426], [3.039, 2.536, 21.75], [7.184, 8.544, 14.985], [6.695, 1.93, 19.751], [8.289, 5.39, 23.762], [0.983, 0.637, 16.045], [1.16, 3.815, 20.018], [1.416, 6.577, 19.784], [6.35, 0.081, 18.592], [10.04, 7.793, 21.749], [6.54, 7.791, 21.745], [6.313, 6.438, 20.076], [10.041, 6.54, 23.334], [4.791, 5.389, 23.751], [4.721, 8.824, 16.932], [10.042, 2.544, 21.748], [3.055, 6.913, 17.882], [3.042, 6.535, 23.325], [3.041, 7.788, 21.741], [10.042, 1.286, 23.33], [6.542, -0.181, 21.938], [6.542, 1.284, 23.333], [2.645, 2.413, 19.363], [10.382, 9.683, 18.14], [8.292, 0.137, 23.756], [1.291, 9.202, 22.227], [3.041, 1.285, 23.334], [9.997, 7.558, 19.575], [5.306, 4.601, 19.978], [8.29, 7.832, 23.701], [2.918, 7.996, 19.582], [4.79, 7.83, 23.699], [8.293, 2.578, 23.704], [4.79, 3.947, 22.231], [6.542, 5.066, 21.94], [8.291, 3.954, 22.233], [6.3, 2.619, 15.102], [2.899, 9.829, 18.628], [8.148, 3.497, 20.213], [1.293, 7.83, 23.7], [4.792, 9.201, 22.227], [4.51, 1.584, 19.516], [8.234, 9.847, 18.394], [1.293, 5.389, 23.757], [8.503, 8.978, 20.151], [6.536, 2.54, 21.752], [9.299, 3.197, 15.035], [6.377, 2.713, 17.945], [1.249, 9.558, 14.884], [7.884, 6.84, 12.659], [0.648, 5.194, 13.594], [2.278, 8.631, 15.822], [9.546, 4.8, 14.362], [1.708, 2.826, 14.973], [1.969, 5.43, 16.105], [8.782, 0.788, 16.878], [1.086, 10.188, 19.081], [6.044, 4.293, 15.164], [5.316, 8.732, 15.14], [4.311, 7.109, 15.383], [3.524, 7.788, 16.665], [5.866, 0.981, 13.139], [9.918, 9.279, 15.547], [1.033, 1.211, 19.488], [10.152, -0.06, 16.742], [3.397, 5.504, 15.099], [8.311, 7.976, 17.677]]}, "run_times": ["melt and quench of 2 cells with the learned potential PET-MAD, 64 runs (164 atoms): 2,217 to 6,527 s each on 4 vCPUs (AMD EPYC, Intel Xeon).", "r²SCAN relaxation, 128 runs (164 atoms): 104 to 839 s each on 16 vCPUs (AMD EPYC, Intel Xeon).", "HSE06 single point, 4 runs (164 atoms): 380 to 562 s each on 16 vCPUs (AMD EPYC)."]}